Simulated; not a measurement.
{"formula": "GeAs", "space_group": "C2/m", "property": "effective masses", "method": {"name": "r²SCAN+rVV10 without spin–orbit coupling or phonons, as the bare bands' conductivity masses, averaged over each edge's carriers at 300 K", "program": "The DFT code and BoltzTraP2 26.3.1", "known_error": "In our tests against HSE06 with spin–orbit coupling, r²SCAN's mean masses were 8% off for the electrons of 12 semiconductors and 13% off for the holes of nine, which were mostly too light."}, "notes": ["A carrier's mass is the harmonic mean over directions.", "The distance to the next band is the least at one k-point, among the states within 0.1 eV of the edge.", "Coordinates of k are in the reciprocal axes of the conventional cell."], "caution": "The crystal's structure or ground state is in some doubt; see the notes after the results.", "structure": {"cell": {"a": 15.96, "b": 3.784, "c": 9.614, "beta": 102.83}, "sites": [["Ge", "4i", 0.0678, 0, 0.0902], ["Ge", "4i", 0.2576, 0, 0.7117], ["Ge", "4i", 0.3713, 0, 0.578], ["As", "4i", 0.034, 0, 0.3303], ["As", "4i", 0.3426, 0, 0.317], ["As", "4i", 0.3433, 0, 0.9561]], "relaxed_in": "r²SCAN+rVV10", "starting_structure": "a calculated one from the Materials Project"}, "values": {"electron_mass_mₑ": 0.16, "electron_masses_by_direction_mₑ": {"along b": 0.12, "at 24° from the normal to the bc plane": 0.13, "at 24° from c": 0.34}, "electron_mass_within_layers_mₑ": 0.13, "electron_density_of_states_mass_mₑ": 0.17, "effective_density_of_conduction_states_at_300_K_per_cm3": 1.8e+18, "conduction_bottom_at": "zone-boundary point k = (1, 0, −0.5)", "distance_to_the_next_conduction_band_eV": 0.14, "hole_mass_mₑ": 0.35, "hole_masses_by_direction_mₑ": {"along a": 0.16, "along b": 0.53, "normal to the ab plane": 2.6}, "hole_mass_within_layers_mₑ": 0.51, "hole_density_of_states_mass_mₑ": 1.1, "effective_density_of_valence_states_at_300_K_per_cm3": 2.8e+19, "valence_top_at": "zone-boundary point k = (1, 0, −0.5)", "distance_to_the_next_valence_band_eV": 0.32}, "measured": ["Measured: electron mass 0.18 m_e (single crystal, light holes, 120 K, time-resolved ARPES).", "Measured: electron mass 0.55 m_e (single crystal, heavy holes, 120 K, time-resolved ARPES)."], "ground_state": {"method": "r²SCAN+rVV10", "program": "dft", "energy_above_hull_meV_per_atom": 0, "magnetic_order": "none"}, "notes_on_the_results": {"notes": ["The remaining notes are on the crystal's structure and ground state.", "At its size, the gap in r²SCAN+rVV10 is typically 20 to 40% too narrow, by our tests, and can be under half the real one."]}, "run_times": {"this_property": ["r²SCAN+rVV10 single point with band energies, 6 runs (12 atoms, 96 k-points): from 9 s (bands at 60 k-points) to 49 s (bands at 266 k-points) on 16 vCPUs (AMD EPYC), summing to 2.4 min.", "r²SCAN+rVV10 single point with band energies (12 atoms, 96 k-points, bands at 1 k-point): 16 s on 4 vCPUs (AMD EPYC).", "BoltzTraP2, band interpolation and Boltzmann transport (12 atoms, 5 bands, 702 irreducible k-points): 25 s on 4 vCPUs (Intel Xeon).", "Together these used 41 vCPU-minutes."]}}